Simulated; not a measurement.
{"material": "amorphous Al₀.₆Hf₀.₄O₁.₇ on Si", "family": "amorphous insulators on silicon, germanium and other cubic channels", "design": {"channel": "Si", "host": "Al", "guest": "Hf", "share": 0.4, "nitrogen": 0}, "what": "one cell of amorphous Al₀.₆Hf₀.₄O₁.₇", "formula": "Al24Hf16O68", "method": "Quenched from the melt with the learned potential PET-MAD, which also gave the vibrations, and relaxed with its cell in r²SCAN (our DFT code). The gap with vibrations is from one snapshot, so its difference from the gap at rest is noisy. A gap is at Γ. It passes over one filled level for every 20 anions, and up to as many empty ones that are spread over fewer than ten atoms. The optical permittivity is from r²SCAN in VASP.", "check_against_measurements": {"summary": "This method failed its check, against internal photoemission from one group on 12 channels and photoemission from seven groups on silicon. Between channels, a change in the insulator's conduction edge over the channel's valence edge was 0.68 eV off (root mean square), where 0.5 was allowed and predicting no change gives 0.70. A change of insulator was 0.69 eV off for electrons, against 0.64, and 0.87 for holes, against 0.92. Without silica, both were about twice as far off as predicting no change. Against internal photoemission, the conduction edges of insulators other than silica lay 0.5 eV too low on silicon, on average, and 0.5 eV too high on germanium. Barriers for holes were 0.7 eV too high on average, and Al₂O₃'s and HfO₂'s on silicon 0.9 to 2.3 eV too high. Nine of the alloy channels weren't compared, SiGe among them. The channel's gap, which the barrier for electrons subtracts, is unchecked, as are the density, the permittivity and the bonds.", "properties": {}}, "caveats": ["By our own rule, a cell is partly crystallised if its cations' strongest Bragg peak is over half a perfect crystal's. Glassy ones have 0.15 to 0.4 of it, and some lie between.", "The hybrid's gaps of these glasses can miss those of real films by about 2 eV either way. Silica's is 9.9 eV against a measured 8.9 (Afanas'ev and Stesmans, 2000)."], "quench_ps": 14.7, "partly_crystallised": false, "density_g_cm3": 6.014, "optical_permittivity_zz": 3.375, "gap_ev": {"r2scan": 4.835, "hse06": 5.924, "dielectric_dependent_pbe0": 7.135, "dielectric_dependent_pbe0_with_vibrations": 6.744}, "cations": {"Al": {"anions_around": 4.542, "median_bond_angstrom": 1.802}, "Hf": {"anions_around": 6.688, "median_bond_angstrom": 2.127}}, "largest_force_left_ev_angstrom": 0.021, "structure_from_learned_potential": {"lattice_angstrom": [[10.849, 0.0, 0.0], [0.0, 10.849, 0.0], [0.0, 0.0, 10.849]], "sites_fractional": [["Al", 0.5387, 0.4618, 0.0996], ["O", 0.5795, 0.9146, 0.8893], ["O", 0.0894, 0.5808, 0.3862], ["Al", 0.6275, 0.827, 0.0221], ["Hf", 0.3074, 0.0044, 0.9258], ["O", 0.8715, 0.5772, 0.1113], ["O", 0.2, 0.622, 0.9608], ["Hf", 0.2727, 0.2277, 0.4832], ["O", 0.9159, 0.0701, 0.3209], ["O", 0.9957, 0.7555, 0.9497], ["O", 0.3925, 0.9983, 0.095], ["O", 0.4319, 0.6173, 0.8444], ["O", 0.1272, 0.9144, 0.2822], ["O", 0.2997, 0.2254, 0.6718], ["Hf", 0.2176, 0.8834, 0.625], ["Al", 0.4311, 0.6397, 0.5179], ["Hf", 0.7384, 0.0097, 0.2723], ["O", 0.6854, 0.1353, 0.9061], ["Al", 0.6541, 0.2488, 0.7888], ["Al", 0.145, 0.1672, 0.7025], ["O", 0.2071, 0.5893, 0.6973], ["Al", 0.3753, 0.6689, 0.9981], ["Al", 0.8502, 0.5854, 0.569], ["Hf", 0.5456, 0.1221, 0.0851], ["O", 0.5993, 0.5411, 0.2237], ["O", 0.2339, 0.1453, 0.3016], ["O", 0.4307, 0.1557, 0.9275], ["Hf", 0.0568, 0.6156, 0.8153], ["O", 0.8805, 0.3064, 0.012], ["O", 0.8614, 0.6041, 0.8155], ["O", 0.1811, 0.517, 0.2004], ["O", 0.0252, 0.462, 0.9228], ["Al", 0.1371, 0.231, 0.2023], ["Al", 0.423, 0.854, 0.1703], ["O", 0.0939, 0.0126, 0.7047], ["Hf", 0.4661, 0.8022, 0.7721], ["O", 0.054, 0.299, 0.748], ["O", 0.6136, 0.9293, 0.1466], ["O", 0.85, 0.5931, 0.4018], ["Hf", 0.6719, 0.5092, 0.3798], ["Al", 0.3355, 0.5188, 0.7584], ["O", 0.6021, 0.9082, 0.6456], ["Al", 0.0048, 0.9934, 0.2089], ["Al", 0.8222, 0.1572, 0.9976], ["Hf", 0.0568, 0.2701, 0.9348], ["Hf", 0.8828, 0.2521, 0.383], ["O", 0.0011, 0.5462, 0.6264], ["Al", 0.2346, 0.4716, 0.0459], ["O", 0.8138, 0.3923, 0.2873], ["O", 0.8991, 0.3541, 0.5263], ["Hf", 0.1891, 0.7305, 0.3035], ["Al", 0.366, 0.2639, 0.8201], ["Al", 0.2564, 0.9912, 0.3443], ["O", 0.3899, 0.5169, 0.0661], ["Al", 0.0427, 0.362, 0.5952], ["O", 0.7315, 0.1456, 0.4249], ["O", 0.9433, 0.1042, 0.9037], ["O", 0.043, 0.3308, 0.2945], ["O", 0.5041, 0.7409, 0.0768], ["O", 0.4505, 0.168, 0.4728], ["O", 0.7625, 0.7566, 0.9795], ["O", 0.2524, 0.018, 0.5034], ["O", 0.7512, 0.3756, 0.7981], ["O", 0.5497, 0.111, 0.2751], ["O", 0.3419, 0.3455, 0.3453], ["O", 0.0862, 0.7916, 0.742], ["O", 0.3464, 0.8147, 0.9154], ["O", 0.8065, 0.74, 0.6135], ["O", 0.516, 0.3005, 0.1458], ["O", 0.8195, 0.9095, 0.7964], ["Hf", 0.9614, 0.5127, 0.265], ["O", 0.5884, 0.3584, 0.4093], ["O", 0.182, 0.317, 0.0705], ["Hf", 0.8237, 0.4738, 0.9532], ["Hf", 0.5952, 0.0683, 0.5138], ["O", 0.1979, 0.1534, 0.8691], ["O", 0.1844, 0.4209, 0.5139], ["O", 0.3203, 0.6057, 0.4035], ["O", 0.6607, 0.128, 0.6799], ["O", 0.7399, 0.1338, 0.1317], ["O", 0.8763, 0.8968, 0.1622], ["O", 0.4461, 0.5201, 0.6332], ["O", 0.5814, 0.6751, 0.4679], ["O", 0.0477, 0.1246, 0.1207], ["O", 0.3609, 0.8686, 0.3205], ["O", 0.6282, 0.6959, 0.7677], ["Al", 0.8946, 0.7446, 0.085], ["Al", 0.1408, 0.5974, 0.5442], ["O", 0.638, 0.4875, 0.9691], ["O", 0.0463, 0.7198, 0.1733], ["O", 0.6718, 0.9123, 0.4215], ["O", 0.7072, 0.511, 0.5961], ["Al", 0.6713, 0.795, 0.5372], ["O", 0.2886, 0.4023, 0.8629], ["Al", 0.6776, 0.9957, 0.7835], ["Al", 0.4937, 0.2673, 0.3195], ["Hf", 0.6063, 0.5055, 0.749], ["Al", 0.2368, 0.4709, 0.352], ["O", 0.0948, 0.2067, 0.5431], ["O", 0.157, 0.7616, 0.4972], ["O", 0.3493, 0.961, 0.7461], ["O", 0.379, 0.7662, 0.6104], ["Al", 0.7808, 0.7457, 0.7949], ["O", 0.1412, 0.9246, 0.9834], ["O", 0.5158, 0.3321, 0.7783], ["Hf", 0.0051, 0.9326, 0.8465], ["Al", 0.1436, 0.7633, 0.0388], ["O", 0.2831, 0.7559, 0.1336]]}, "structure_after_r2scan": {"lattice_angstrom": [[10.982, 0.203, -0.055], [0.203, 10.805, 0.114], [-0.055, 0.114, 10.69]], "sites_fractional": [["Al", 0.5394, 0.4556, 0.104], ["O", 0.5755, 0.9155, 0.8831], ["O", 0.0833, 0.582, 0.3865], ["Al", 0.6275, 0.8291, 0.022], ["Hf", 0.303, 0.0045, 0.9297], ["O", 0.8723, 0.5779, 0.1161], ["O", 0.2019, 0.6233, 0.958], ["Hf", 0.27, 0.2224, 0.4845], ["O", 0.9343, 0.0771, 0.3048], ["O", 0.9935, 0.7547, 0.9457], ["O", 0.3962, 0.9936, 0.102], ["O", 0.4343, 0.6196, 0.8449], ["O", 0.1339, 0.9164, 0.2722], ["O", 0.2895, 0.2225, 0.6749], ["Hf", 0.2086, 0.8827, 0.6269], ["Al", 0.4297, 0.6461, 0.5145], ["Hf", 0.7591, 0.0151, 0.2664], ["O", 0.6788, 0.1339, 0.9055], ["Al", 0.6531, 0.2481, 0.7824], ["Al", 0.137, 0.1676, 0.7063], ["O", 0.2078, 0.5951, 0.6971], ["Al", 0.3801, 0.6706, 0.0008], ["Al", 0.849, 0.57, 0.5696], ["Hf", 0.5467, 0.1167, 0.0868], ["O", 0.5944, 0.5271, 0.234], ["O", 0.2416, 0.1432, 0.2991], ["O", 0.4242, 0.1524, 0.9287], ["Hf", 0.056, 0.6146, 0.8158], ["O", 0.8793, 0.3084, 0.0143], ["O", 0.8615, 0.6018, 0.8137], ["O", 0.19, 0.5205, 0.202], ["O", 0.0252, 0.4636, 0.9298], ["Al", 0.1459, 0.2355, 0.2019], ["Al", 0.4116, 0.845, 0.1757], ["O", 0.0833, 0.0166, 0.7026], ["Hf", 0.4641, 0.8063, 0.7688], ["O", 0.0497, 0.3024, 0.7508], ["O", 0.6356, 0.9421, 0.1345], ["O", 0.84, 0.5917, 0.3996], ["Hf", 0.6743, 0.4879, 0.3888], ["Al", 0.3376, 0.5248, 0.7589], ["O", 0.6, 0.9097, 0.6343], ["Al", 0.0177, 0.9988, 0.1882], ["Al", 0.8138, 0.1649, 0.9939], ["Hf", 0.0555, 0.2696, 0.9435], ["Hf", 0.9083, 0.2417, 0.4046], ["O", 0.0052, 0.5516, 0.6292], ["Al", 0.2402, 0.4738, 0.0465], ["O", 0.8201, 0.3784, 0.3002], ["O", 0.9005, 0.3815, 0.5281], ["Hf", 0.183, 0.7274, 0.3024], ["Al", 0.3682, 0.2662, 0.817], ["Al", 0.2563, 0.9874, 0.3455], ["O", 0.3937, 0.5172, 0.0668], ["Al", 0.044, 0.3739, 0.5995], ["O", 0.7599, 0.1385, 0.4323], ["O", 0.9349, 0.1039, 0.9061], ["O", 0.0512, 0.3308, 0.2968], ["O", 0.5073, 0.7455, 0.0843], ["O", 0.4429, 0.1573, 0.4756], ["O", 0.7615, 0.7542, 0.98], ["O", 0.2382, 0.0199, 0.5036], ["O", 0.7457, 0.3736, 0.8019], ["O", 0.5639, 0.1077, 0.2891], ["O", 0.3421, 0.343, 0.35], ["O", 0.0806, 0.7938, 0.7399], ["O", 0.3486, 0.8159, 0.917], ["O", 0.8016, 0.7306, 0.6094], ["O", 0.5111, 0.2951, 0.1503], ["O", 0.8149, 0.907, 0.7899], ["Hf", 0.9529, 0.5068, 0.2744], ["O", 0.5918, 0.3368, 0.4217], ["O", 0.1894, 0.321, 0.0694], ["Hf", 0.8223, 0.4782, 0.9567], ["Hf", 0.6053, 0.0715, 0.4976], ["O", 0.1877, 0.1486, 0.8724], ["O", 0.1847, 0.4202, 0.5175], ["O", 0.3128, 0.6046, 0.4102], ["O", 0.6593, 0.1291, 0.6732], ["O", 0.7374, 0.1488, 0.1332], ["O", 0.8877, 0.907, 0.1484], ["O", 0.4457, 0.5242, 0.6325], ["O", 0.5763, 0.6773, 0.4633], ["O", 0.0633, 0.1356, 0.1094], ["O", 0.36, 0.8609, 0.3286], ["O", 0.6266, 0.6958, 0.768], ["Al", 0.8959, 0.7466, 0.0822], ["Al", 0.1411, 0.6014, 0.5436], ["O", 0.6383, 0.4873, 0.9756], ["O", 0.0457, 0.7229, 0.1699], ["O", 0.6853, 0.9118, 0.4115], ["O", 0.7016, 0.5086, 0.5967], ["Al", 0.6707, 0.7921, 0.526], ["O", 0.293, 0.4057, 0.8619], ["Al", 0.6723, 0.9942, 0.7756], ["Al", 0.4913, 0.2628, 0.3242], ["Hf", 0.602, 0.5072, 0.7514], ["Al", 0.2366, 0.4699, 0.3551], ["O", 0.0794, 0.2135, 0.5374], ["O", 0.1509, 0.7657, 0.4941], ["O", 0.3378, 0.9631, 0.7465], ["O", 0.3739, 0.7701, 0.6088], ["Al", 0.7782, 0.7436, 0.7853], ["O", 0.1362, 0.9229, 0.9851], ["O", 0.5135, 0.3311, 0.776], ["Hf", 0.9963, 0.9343, 0.8445], ["Al", 0.1416, 0.761, 0.0362], ["O", 0.2823, 0.7518, 0.1334]]}, "run_times": ["r²SCAN and HSE06 on the channel's crystal in our DFT code (8 atoms): 26 s on 16 vCPUs (Intel Xeon).", "melt, quench and vibrations of the glass with PET-MAD, 6 runs (108 atoms): 1,012 to 2,528 s each on 4 vCPUs (AMD EPYC, Intel Xeon).", "r²SCAN relaxation of the glass in our DFT code, 6 runs (108 atoms): 90 to 277 s each on 16 vCPUs (AMD EPYC, Intel Xeon).", "levels of the glass in our DFT code, once with HSE06 and twice with dielectric-dependent PBE0, 6 runs (108 atoms): 257 to 540 s each on 16 vCPUs (AMD EPYC, Intel Xeon).", "melt and quench of the insulator on the channel with PET-MAD, 10 runs (231 atoms): 638 to 1,992 s each on 16 vCPUs (AMD EPYC, Intel Xeon).", "r²SCAN relaxation of the stack in our DFT code, 10 runs (231 atoms): 104 to 374 s each on 16 vCPUs (AMD EPYC, Intel Xeon)."]}